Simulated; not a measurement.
{"formula": "Nb3Au", "space_group": "Pm-3n", "property": "relaxed structure and ground state", "method": {"name": "B3LYP", "program": "dft", "in_general": "The crystal is relaxed with density functional theory in a plane-wave PAW code, using B3LYP, a hybrid functional that was fitted to molecules, with a fifth of exact exchange, with spin. DFT starts from a learned potential's guess (PET-MAD or PET-OMat) where that lies near the starting structure, and from the starting structure too where the guess goes far. A few collinear magnetic orders are tried wherever a moment survives, and the relaxation keeps the starting symmetry unless such an order lowers it. All this is at 0 K, for perfectly ordered crystals, without zero-point energy, spin–orbit coupling, a Hubbard U or long-range dispersion forces. Here r²SCAN relaxes each crystal first and searches its magnetic orders. B3LYP then relaxes it again on a coarser k-mesh, and its energy is corrected to the usual mesh by the change that r²SCAN shows between the two. In HSE06, where we tested it, that leaves an error of about 2 meV per atom in an insulator, and up to 20 in a metal. Where both functionals give a crystal no moments and a gap of over 0.15 eV, and r²SCAN shows that the coarser mesh displaces its structure, that is corrected in the same way."}, "notes": ["B3LYP began from r²SCAN's result, and ran on a coarser k-mesh. Its energy is corrected to the usual mesh by the change that r²SCAN shows between the two, which in a metal leaves it uncertain by 5 to 20 meV per atom."], "structure": {"cell": {"a": 5.271}, "sites": [["Nb", "6c", 0.25, 0, 0.5], ["Au", "2a", 0, 0, 0]], "relaxed_in": "B3LYP", "starting_structure": "a measured one from the Crystallography Open Database", "before_relaxation": {"space_group": "Pm-3n", "cell": {"a": 5.208}, "sites": [["Nb", "6c", 0.25, 0, 0.5], ["Au", "2a", 0, 0, 0]]}}, "values": {"volume_Å3_per_atom": 18.31, "density_g_per_cm3": 10.79, "formation_energy_eV_per_atom": -0.097, "band_gap_eV": 0.0, "magnetic_order": "ferromagnetic", "net_spin_moment_μB_per_formula_unit": 0.94, "largest_atomic_spin_moment_μB": 0.19}, "measured": ["Measured at an unlisted temperature: a = 5.208 Å (Flükiger et al., Physics Letters A, 1969; COD 1510254). The relaxed volume is 3.7% larger."], "notes_on_the_results": {"notes": ["Relaxed Nb₃Au: space group Pm-3n, 8 atoms in the primitive cell, 18.31 Å³ per atom, 10.79 g/cm³", "Neighbours: Nb has 10 Nb (2 at 2.64 and 8 at 3.23 Å) and 4 Au at 2.95 Å. Au has 12 Nb at 2.95 Å [icosahedron].", "Formation energy: −0.097 eV per atom, from bcc Nb (space group Im-3m) and fcc Au (space group Fm-3m).", "Magnetism: ferromagnetic, with a net moment of 0.94 μB per formula unit (μ₀M = 0.149 T). The moments within atomic spheres, whose radii are about 0.4 of each atom's shortest bond and so grow with it, are Nb 0.19, Au 0.06 μB. This order is the lowest that a search in r²SCAN found from ten collinear starts. In r²SCAN itself, the best order with opposed spins lies 1.5 meV per Nb above parallel spins.", "r²SCAN had relaxed the crystal to 17.76 Å³ per atom.", "Band gap (B3LYP): none, so it is a metal."]}, "run_times": {"this_calculation": ["r²SCAN single point, 15 runs: from 6 s (8 atoms, 256 k-points, light settings) to 2.1 min (16 atoms, 128 k-points, spin-polarised, light settings) on 4 vCPUs, summing to 6.8 min.", "r²SCAN single point, 2 runs (16 atoms, 128 k-points, spin-polarised, light settings): 15 to 31 s each on 16 vCPUs (Intel Xeon).", "r²SCAN relaxation (8 atoms, 256 k-points, spin-polarised, 4 steps): 19 s on 4 vCPUs (Intel Xeon).", "B3LYP single point, 2 runs (8 atoms, 5×5×5 k-mesh): 40 s and 5.5 min (spin-polarised) on 16 vCPUs.", "B3LYP relaxation, 2 runs (8 atoms, 5×5×5 k-mesh, 5 steps): 2.4 min and 4.4 min (spin-polarised) on 16 vCPUs.", "Together these used 4.1 vCPU-hours."]}}